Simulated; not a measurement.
{"step": "RhF6* + Al* → RhF5* + AlF*", "covered_by": "Al*, 16 in the cell, or 15.8 a nm²", "face": "RhAl(110)", "about": "Part of a network of reactions for the thermal atomic layer deposition of RhAl on itself. The slab was cut from the crystal at rev-vdW-DF2's lattice (a = 2.990 Å), and is 6.4 Å thick, with its lowest 50% of atoms held and Al and Rh outermost. In rev-vdW-DF2 it had the lowest surface energy of 8 endings of 5 low-index faces that aren't polar, each in its smallest cell, at chemical potentials midway between those of the film's equilibria with its two neighbouring solids. In rev-vdW-DF2's tests of this slab with Cl, CO and an adatom, a finer k-mesh than the energies' moved an energy of adsorption by up to 0.04 eV (2.3%), a wider cell (where the site was the same) by 0.009 eV (0.5%), and more held layers by 0.06 eV (3.7%), where the percentages are of those energies' mean size.", "method": "Plane-wave PAW DFT in our DFT code. rev-vdW-DF2 made the structures and vibrations, from starts that learned potentials proposed, and r²SCAN+rVV10, optB88-vdW and RPBE are single points on those structures. optB88-vdW is close kin to rev-vdW-DF2, so their agreement shows little. RPBE has no dispersion, so it binds large fragments too weakly, to the slab and to each other. A star marks what is adsorbed. Energies are electronic, with no zero-point energy unless they say so. PET-MAD ran with D3 dispersion. The slab is Al32Rh32, with its lowest 32 atoms held, in a cell of 1.01 nm² by 27.5 Å, with a dipole correction. Its k-mesh is 2×2 shifted for structures and 3×3 for energies, which are extrapolated from a Gaussian smearing of 0.2 eV. Each energy had a search for lower electronic states. rev-vdW-DF2's also tested for a magnet, and the other methods have spin only where it found one. In a bond or a structure the slab's atoms are marked (s) and the layer's (l), and z is from the slab's highest atom under the layer alone. Atoms count as bonded within 1.22 times the sum of their covalent radii plus 0.1 Å, and hollows of different stacking aren't told apart. The layer serves as the surface. Its atoms stay near their places in the lowest arrangement found in which all touch the slab, and none of the slab's moves by over about 1.8 Å. Each energy is taken against that layer alone. Whatever the equation names is added to the whole layer. Whether such a layer would form, or last at a process's temperature, isn't tested here. Each reactant and product is at its lowest found, in a cell of its own with the whole layer.", "the_layer_alone_in_rev-vdW-DF2": {"copies_by_their_bonds": {"Al to 1 Al and 1 Rh": 4, "Al to 1 Al and 2 Rh": 4, "Al to 2 Al and 1 Rh": 4, "Al to 2 Al": 2, "Al to 2 Al and 2 Rh": 2}, "contacts_of_bonding_length_between_copies": {"Al–Al": 48}}, "search": "The learned potential PET-MAD began 36 scans and 80 guesses with the bonds half made, and refined the lowest.", "known_errors": ["Against 15 barriers of small molecules on Ru, Rh, Ir and NiAl, derived from measurements (three are those of functionals that match molecular beams, one of them RPBE), the mean absolute error was 0.41 eV (46% of the mean size) in rev-vdW-DF2, 0.50 (55%) in r²SCAN+rVV10, 0.35 (39%) in optB88-vdW and 0.16 (18%) in RPBE. On average rev-vdW-DF2 put the 7 from the gas 0.56 eV (77%) too low, the 5 splittings on the surface 0.29 eV (31%) too low and the 3 recombinations 0.28 eV (22%) too high. In rev-vdW-DF2, 29 differences between them of over 0.2 eV (0.87 on average) were 58% off, and 86% had the right sign. So rev-vdW-DF2 missed our pass mark (0.2 eV and 25%, with differences under 50% off and 85% right in sign). RPBE met it. Trends between faces are barely tested. No measured case had a halogen, a precursor or a large ligand, or was on Mo or a silicide.", "In all 26 whole reactions that were checked against tabulated enthalpies (of metal halides, carbonyls and RuO₄), all four methods put the way from the gaseous precursor to the film too far uphill, by a mean 1.6 to 1.9 eV a molecule (47% to 57% of the mean size). Their spread doesn't show this error, and how it's shared among the steps is unknown.", "That check is of clean faces. Among spectators only two values were checked, water's binding among O on Ru and CO's barrier to burning among O on Rh (with 0.44 of a layer, against the measured 0.5), and the mean absolute error was 0.18 eV (20% of the mean size) in rev-vdW-DF2, 0.33 (37%) in r²SCAN+rVV10, 0.18 (21%) in optB88-vdW and 0.27 (30%) in RPBE. These are too few for a pass.", "A lower arrangement may exist. A fragment that is no step's reactant has seldom had such a start.", "Of 161 random states and tops on covered faces, a search twice as long from another seed found one lower by over 0.1 eV for 29 (18%), by 1.12 eV at most, and only a higher one for 25. It found one for 1 of the 2 that had none.", "In 14 random cases with no spin in the narrower cells, VASP's r²SCAN+rVV10 gave the saddles' heights over their two ends within 0.008 eV of this program's on average (1.0% of their mean size), and 0.04 eV at worst."], "outcome": "Its barrier is unknown, which doesn't show that the step is slow. The search with the potential found no path from these reactants to these products.", "notes": ["RhF6* has no energy on this layer, as no state was found in which both stay whole.", "The equation's Al* is a further atom on the whole layer, which is often bound more weakly than the layer's own, and its coverage isn't the layer's. Handing the same piece to the layer's own atoms is another step, the plain splitting."], "doubts": ["Some of these results are doubtful; see the notes after them."], "notes_on_the_results": {"doubts": ["Al* moves distant atoms of the slab or the layer by up to 0.61 Å, so its energy may include a change of the face itself."]}, "run_times": ["a search for a fragment's layers with the learned potential PET-MAD (84 atoms): 952 s on 16 vCPUs (AMD EPYC).", "anneals by molecular dynamics, and relaxations with a learned potential, and not DFT (80 atoms): 127 s on one shared H100.", "relaxations with a learned potential, and not DFT (80 atoms): 1 s on one shared H100.", "rev-vdW-DF2 relaxation of a slab in our DFT code, 2 runs (80 atoms): 39 to 60 s each on 16 vCPUs (AMD EPYC).", "rev-vdW-DF2 single point on a slab in our DFT code, with a search for lower electronic states (80 atoms): 218 s on 16 vCPUs (AMD EPYC).", "a search for a fragment's poses with the learned potential PET-MAD (87 atoms): 1,590 s on 16 vCPUs (AMD EPYC).", "a search for a step's saddles with the learned potential PET-MAD (88 atoms): 1,629 s on 16 vCPUs (AMD EPYC)."]}